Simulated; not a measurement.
{"formula": "Hf2VNi", "space_group": "P4/mmm", "property": "magnetic ground state among collinear orders", "method": {"name": "r²SCAN", "program": "dft", "known_error": "On metals of V to Ni other than oxides and halides in our tests, it told rightly whether a magnet has a net moment or is an antiferromagnet in 82 of 96, made strong magnets' net moments 14% too large on average, and gave moments to 13 of 22 that have no magnetic order. Its competing phases and elements may have used any of our builds. Put on one zero, their energies agreed within 0.13 meV per atom in nine of ten, but about one magnetic run in fifty ended in another state."}, "notes": ["The moments are spins alone, and a site's is that within a sphere whose radius is about 0.4 of its atom's shortest bond.", "The values with spin–orbit coupling rest on a further run, with no atom moved and the spins started along c. All the others leave it out.", "Plain r²SCAN's moments in the antiferromagnetic metals that we tested were about right where the measured ones are large, but 1 to 2 μB too high where those are about 2 μB or less. Plain r²SCAN also gives moments, small or large, to many metals that have no magnetic order."], "caution": "Some of these results are doubtful; see the notes after them.", "values": {"magnetic_order": "antiferromagnetic", "kind_of_order_is_decided_in_this_method": true, "net_moment_μB_per_formula_unit": 0.0, "site_moments_μB": {"V": [2.17, -2.17], "Ni": [0.08, -0.08]}, "with_spin_orbit": {"sizes_of_spin_moments_μB": {"V": 2.17}}, "without_it_on_the_same_k_points": {"sizes_of_spin_moments_μB": {"V": 2.18}}, "list_of_orders": [{"order": "spins opposed in all of the V–V pairs at 3.28 Å and all at 6.31 Å", "energy_meV_per_magnetic_atom": -50}, {"order": "spins opposed in all of the V–V pairs at 3.28 Å and half at 6.31 Å", "energy_meV_per_magnetic_atom": -49}, {"order": "the ground state's order (spins opposed in all of the V–V pairs at 3.28 Å and none at 6.31 Å)", "energy_meV_per_magnetic_atom": -45}, {"order": "spins opposed in 3/4 of the V–V pairs at 3.28 Å and half at 6.31 Å", "energy_meV_per_magnetic_atom": -40}, {"order": "parallel spins", "energy_meV_per_magnetic_atom": 0}]}, "structure": {"cell": {"a": 3.255, "c": 6.464}, "sites": [["Hf", "2g", 0, 0, 0.2624], ["V", "1c", 0.5, 0.5, 0], ["Ni", "1d", 0.5, 0.5, 0.5]], "relaxed_in": "r²SCAN", "starting_structure": "a calculated one from the Alexandria database"}, "ground_state": {"method": "r²SCAN", "program": "dft", "energy_above_hull_meV_per_atom": 43}, "notes_on_the_results": {"notes": ["By their coarse meshes of k-points, the list's energies can be several meV off.", "Spins are opposed in all of the V–V pairs at 3.26 Å and in none at 4.60 Å. The spins form alternating (110) layers, 2.3 Å apart.", "This is the lowest state found from ten collinear starts. The list's distances and energies, per V, are from rougher runs with fewer k-points, on the structure relaxed from parallel spins. With the two compared states relaxed and with the full k-points, this state lies 71 meV per V below parallel spins. The order that is lowest in the list ends 0.4 meV per V above this one. The list leaves out further states, from −36 up."]}}